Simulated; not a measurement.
{"formula": "La4CoSnSb", "space_group": "Cmcm", "property": "Mössbauer parameters", "of": {"nucleus": "119Sn"}, "method": {"name": "r²SCAN", "program": "dft", "known_error": "In our tests its isomer shifts missed 27 measured ones by 0.12 mm/s on average, and its splittings were typically a quarter off, and too large for tin(II)."}, "notes": ["The parameters are for atoms at rest. Velocities are for the γ ray of 23.87 keV. The splitting has the sign of eQVzz, for the excited level's tabulated quadrupole moment Q of −132 mb (Stone, IAEA, INDC(NDS)-0833, 2021).", "The isomer shift is against CaSnO₃ or SnO₂, from the density at the nucleus by a straight line that is fitted to the measured shifts of 27 sites. How well it ranks similar crystals hasn't been tested.", "Spin–orbit coupling is left out, which can move the gradients at and beside Sn and Sb. In our tests it moved some heavy elements' by next to nothing, and Bi's in Bi₂Se₃ by over half.", "The remaining notes are on the crystal's structure and ground state.", "r²SCAN puts the magnetic metals Cr, Fe and Co too low in energy beside many of their compounds, so one that has been made can seem unstable, most of all where that element is among its competing phases."], "structure": {"cell": {"a": 7.057, "b": 17.707, "c": 7.064}, "sites": [["La", "4c", 0, 0.0756, 0.25], ["La", "4c", 0, 0.4218, 0.25], ["La", "8d", 0.25, 0.25, 0], ["Co", "4c", 0, 0.251, 0.25], ["Sn", "4c", 0, 0.8908, 0.25], ["Sb", "4c", 0, 0.6089, 0.25]], "relaxed_in": "r²SCAN", "starting_structure": "a calculated one from the Alexandria database"}, "values": {"sites": {"Sn": {"isomer_shift_mm_per_s": 1.86, "quadrupole_splitting_mm_per_s": 0.31, "Vzz_1e21_V_per_m2": -3.7, "asymmetry": 0.13, "Vzz_axis": "along b (towards a neighbouring La)"}}}, "ground_state": {"method": "r²SCAN", "program": "dft", "energy_above_hull_meV_per_atom": 28, "magnetic_order": "none"}, "notes_on_the_results": {"notes": ["By Löwdin's projections, Sn's valence shell holds 1.44 s and 3.31 p electrons, of which the p orbital along the axis of Vzz holds 1.10 electrons, and the two across it 1.10 each on average. These counts move charge from anions to cations, so they compare only between sites with like neighbours, and to about 0.03 electron. In our tests an imbalance of under 0.2 electron followed the gradient poorly. In a few test crystals an s electron was worth about +3.6 mm/s of shift, and a p electron −0.4."]}, "run_times": {"this_property": ["r²SCAN single point with electric field gradients, 2 runs (14 atoms): 18 s (200 k-points) and 34 s (480 k-points) on 16 vCPUs (AMD EPYC).", "r²SCAN single point (14 atoms, 200 k-points): 19 s on 16 vCPUs (AMD EPYC).", "Together these used 19 vCPU-minutes."]}}